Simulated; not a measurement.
{"formula": "EuB4O7", "space_group": "Pmn2_1", "property": "band gap and magnetic moments under pressure", "method": {"name": "r²SCAN, from cells of slightly less and more volume with the shape and atoms relaxed, at 0 K", "program": "dft", "known_error": "In our tests of r²SCAN on nine mostly stiff crystals without moments, the gap's dE/d ln V was on average 1.0 eV from the measured one and its dE/dP 7 meV per GPa, though a soft crystal's error per GPa can be many times that, and those tests say nothing of a magnet's slopes."}, "notes": ["The remaining notes are on the crystal's structure and ground state.", "r²SCAN can make the volume of a compound of divalent Eu 5% too small.", "r²SCAN puts europium's filled 4f states too high, so the real gap may be much wider than r²SCAN's.", "r²SCAN can choose the wrong magnetic order, or give one to a crystal that really has none."], "caution": "Some of these results are doubtful; see the notes after them.", "values": {"gap_slope_with_pressure_meV_per_GPa": 1.6, "gap_slope_with_log_volume_eV": -0.26, "least_direct_gap_slope_with_log_volume_eV": -0.26, "log_moment_slope_with_log_volume": 0.01, "hydrostatic_bulk_modulus_GPa": 163}, "structure": {"cell": {"a": 10.723, "b": 4.43, "c": 4.237}, "sites": [["Eu", "2a", 0, 0.2101, 0], ["B", "4b", 0.1216, 0.6739, 0.4721], ["B", "4b", 0.2489, 0.822, 0.9969], ["O", "2a", 0, 0.7723, 0.5786], ["O", "4b", 0.1355, 0.7264, 0.1361], ["O", "4b", 0.1415, 0.3572, 0.544], ["O", "4b", 0.2222, 0.8681, 0.64]], "relaxed_in": "r²SCAN", "starting_structure": "a measured one from the Crystallography Open Database"}, "ground_state": {"method": "r²SCAN", "program": "dft", "energy_above_hull_meV_per_atom": 0, "band_gap_eV": 2.42, "magnetic_order": "ferromagnetic", "kind_of_order_is_decided_in_this_method": false}, "notes_on_the_results": {"notes": ["With 2% less and more volume (steps of 0.02 in ln V), and the shape and atoms relaxed, in the same magnetic order, the pressure changes by +3.39 and −3.13 GPa, which is a bulk modulus of 163 GPa. Each 1% of volume changes a by 0.37%, b by 0.31% and c by 0.31%.", "The r²SCAN gap changes by +6 meV when squeezed and by −4 meV when stretched, so dE/d ln V is −0.26 eV and dE/dP is 1.6 meV per GPa.", "The gap stays direct, so the least direct gap has nearly the same slope.", "The integral of the spin density's size, which is 0.59 μB per atom, changes by −0.02% when squeezed and by +0.01% when stretched, so d ln m/d ln V is 0.01. The net moment doesn't change.", "A slope of under 1 eV in the volume is within the method's error, so even its sign is unsure.", "The remaining notes are on the crystal's structure and ground state.", "Going by its formulas, the lowest mixture of competing phases holds more trivalent Eu than the crystal does. r²SCAN binds that ion too weakly, and so puts the crystal too low against that mixture.", "The magnetic order is undecided, since the lowest states are too close to rank with confidence.", "The gap depends on the order: in r²SCAN and on the same k-points, another state, with opposed spins and no net moment, has a gap that is 0.21 eV wider."]}, "run_times": {"this_property": ["r²SCAN relaxation in a fixed cell, 6 runs (24 atoms, 196 k-points, spin-polarised): from 35 s (2 steps) to 69 s (5 steps) on 16 vCPUs (AMD EPYC), summing to 5.2 min.", "r²SCAN single point with band energies, 3 runs (24 atoms, 196 k-points, bands at 49 k-points, spin-polarised): 27 to 30 s each on 16 vCPUs (AMD EPYC), summing to 84 s.", "Together these used 1.8 vCPU-hours."]}}